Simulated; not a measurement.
{"formula": "RbCeScCl6", "space_group": "C2/c", "property": "effective masses", "method": {"name": "r²SCAN+U without spin–orbit coupling or phonons, as the bare bands' conductivity masses, averaged over each edge's carriers at 300 K", "program": "The DFT code and BoltzTraP2 26.3.1"}, "notes": ["A carrier's mass is the harmonic mean over directions.", "The distance to the next band is the least at one k-point, among the states within 0.1 eV of the edge.", "A density-of-states mass is that of one band with both spins which would hold as many carriers.", "The moments are held in their order, which a real crystal may have lost at 300 K. Another order, even of nearly the same energy, can halve or double a heavy mass.", "Values are capped at 50 mₑ. A heavier mass is only rough, and the interpolation's noise can make it far too light.", "These masses can depend strongly on the U, and with the same U two codes differed by a quarter in one of our tests. Real carriers in such a crystal may hop as small polarons, which are left out.", "Coordinates of k are in the reciprocal axes of the conventional cell.", "The remaining notes are on the crystal's structure and ground state.", "r²SCAN+U can choose the wrong magnetic order, or give one to a crystal that really has none."], "caution": "Some of these results are doubtful; see the notes after them.", "structure": {"cell": {"a": 7.009, "b": 11.898, "c": 14.617, "beta": 91.11}, "sites": [["Rb", "4a", 0, 0, 0], ["Ce", "4e", 0, 0.3456, 0.25], ["Sc", "4e", 0, 0.6589, 0.25], ["Cl", "8f", 0.1304, 0.4836, 0.6368], ["Cl", "8f", 0.1587, 0.186, 0.6493], ["Cl", "8f", 0.1959, 0.1742, 0.1513]], "relaxed_in": "r²SCAN+U (U = 1 eV on Ce)", "starting_structure": "a calculated one from the Alexandria database"}, "values": {"electron_mass_mₑ": 33, "electron_masses_by_direction_mₑ": {"along a": 17, "along b": 36, "normal to the ab plane": "over 50"}, "electron_density_of_states_mass_mₑ": 11, "effective_density_of_conduction_states_at_300_K_per_cm3": 9e+20, "conduction_bottom_at": "near k = (0.52, 0, −0.16)", "distance_to_the_next_conduction_band_of_its_spin_eV": 0.0, "distance_to_the_conduction_bottom_of_the_other_spin_eV": 0.57, "hole_mass_mₑ": 7.3, "hole_masses_by_direction_mₑ": {"along b": 3.6, "at 14° from a": 9.2, "at 14° from the normal to the ab plane": 45}, "hole_density_of_states_mass_mₑ": 4.2, "effective_density_of_valence_states_at_300_K_per_cm3": 2.2e+20, "valence_top_at": "Γ", "distance_to_the_next_valence_band_of_its_spin_eV": 0.0, "distance_to_the_valence_top_of_the_other_spin_eV": "over 3"}, "ground_state": {"method": "r²SCAN+U", "program": "dft", "energy_above_hull_meV_per_atom": 42, "magnetic_order": "ferromagnetic", "kind_of_order_is_decided_in_this_method": false}, "notes_on_the_results": {"notes": ["Electrons, whose edge lies at a point near k = (0.52, 0, −0.16): 16.9 mₑ along a, 35.6 along b and 370 normal to the ab plane, with a harmonic mean of 33.4. Their density-of-states mass, that of one band with both spins which would hold as many carriers as all their valleys do, is 10.9 mₑ. At the edge's own wavevector, the next band of its spin lies 0.01 eV higher. Among the states within 0.1 eV of the edge, that vertical distance falls to zero. The other spin's edge lies about 0.57 eV higher.", "Holes, whose edge lies at Γ: 3.56 mₑ along b, 9.24 at 14° from a and 45.2 at 14° from the normal to the ab plane, with a harmonic mean of 7.30. Their density-of-states mass, that of one band with both spins which would hold as many carriers as all their valleys do, is 4.20 mₑ. At the edge's own wavevector, the next band of its spin lies 0.04 eV lower. Among the states within 0.1 eV of the edge, that vertical distance falls to zero. The other spin's edge lies about 4.61 eV lower.", "HSE06 puts the conduction bottom at zone-boundary point k = (0.5, 0.5, 0), so the electrons' masses may differ from these.", "The gap of these bands, 0.38 eV, is well under HSE06's, 1.40, so their edges may be other states than the real ones, or have other shapes.", "The conduction band may be cerium's 4f, which r²SCAN misplaces.", "The remaining notes are on the crystal's structure and ground state.", "The crystal's relaxation began in space group P-31c with 18 atoms in the primitive cell, and didn't keep that symmetry.", "The magnetic order is undecided, since the lowest states are too close to rank with confidence.", "The gap depends on the order: in r²SCAN+U and on the same k-points, another state, with opposed spins and no net moment, has a gap that is 0.10 eV wider.", "The crystal has moments on Sc, which has no U, and in our tests on such compounds the gap in r²SCAN+U was typically a third of HSE06's."], "on_the_method": {"known_error": "We have no test on magnets or on bands as narrow as its electrons' and holes', whose masses depend strongly on the functional and the U, and whose real carriers often hop as small polarons."}}, "run_times": {"this_property": ["r²SCAN+U single point with band energies, 5 runs (18 atoms, 80 k-points, spin-polarised): from 49 s (bands at 32 k-points) to 4.9 min (bands at 320 k-points) on 16 vCPUs, summing to 16 min.", "BoltzTraP2, band interpolation and Boltzmann transport (18 atoms, 10 bands, 151 irreducible k-points): 3 s on 4 vCPUs (Intel Xeon).", "Together these used 4.2 vCPU-hours."]}}